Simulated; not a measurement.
{"formula": "Sr2CaAsN", "space_group": "P4/mmm", "property": "relaxed structure and formation energy", "method": {"name": "r²SCAN+rVV10", "program": "dft"}, "notes": ["A learned potential took the relaxation's first steps, and DFT finished it. No distortion of lower symmetry was looked for, except any that an order of spins or orbitals brings, so the crystal may be unstable against one.", "The hull is built from a list of measured and predicted phases of these elements, in the same method. Most of those were relaxed by a learned potential and then loosely by DFT, which in a few left the potential's cell as it was.", "The formation energy is relative to fcc Sr (ferromagnetic in r²SCAN+rVV10, unlike the real metal; the moments lower that metal by about 8 meV per Sr atom), fcc Ca, grey As and N₂ molecules.", "Our list of phases has no other structure of this formula, so none was compared."], "caution": "Some of these results are doubtful; see the notes after them.", "structure": {"cell": {"a": 5.068, "c": 4.749}, "sites": [["Sr", "2e", 0, 0.5, 0.5], ["Ca", "1a", 0, 0, 0], ["As", "1c", 0.5, 0.5, 0], ["N", "1b", 0, 0, 0.5]], "relaxed_in": "r²SCAN+rVV10", "before_relaxation": {"source": "a calculated one from the Alexandria database", "space_group": "P4/mmm", "cell": {"a": 5.125, "c": 4.792}, "sites": [["Sr", "2e", 0, 0.5, 0.5], ["Ca", "1a", 0, 0, 0], ["As", "1c", 0.5, 0.5, 0], ["N", "1b", 0, 0, 0.5]]}}, "values": {"formation_energy_eV_per_atom": -1.168, "energy_above_hull_meV_per_atom": 34, "cohesive_energy_eV_per_atom": 3.96, "band_gap_eV": 0.55, "gap_is_direct": true, "least_direct_gap_eV": 0.55, "density_g_per_cm3": 4.14, "volume_Å3_per_atom": 24.39, "magnetic_order": "none", "dimensions_of_bonding": 3, "is_polar": false, "nearest_neighbours_Å": {"Ca–N": 2.37, "Sr–N": 2.53, "Sr–As": 3.47}, "neighbours": {"Sr": "2 N at 2.53 Å (180° apart), 4 Ca at 3.47 Å and 4 As at 3.47 Å [SrN₂As₄ octahedron, angles 86 to 94°]", "Ca": "2 N at 2.37 Å (180° apart), 8 Sr at 3.47 Å and 4 As at 3.58 Å [CaN₂As₄ octahedron, uneven bonds]", "As": "8 Sr at 3.47 Å and 4 Ca at 3.58 Å", "N": "2 Ca at 2.37 Å and 4 Sr at 2.53 Å"}, "shortest_distances_of_other_pairs_Å": {"Sr–Sr": 3.58}, "lowest_mixture_of_other_formulas": [{"formula": "Sr3AsN", "space_group": "Pnma", "share_of_atoms": 0.667, "formation_energy_eV_per_atom": -1.138, "structure_is_by_analogy": true}, {"formula": "Ca3AsN", "space_group": "Pnma", "share_of_atoms": 0.333, "formation_energy_eV_per_atom": -1.329, "structure_is_from": "the Materials Project"}], "energy_above_that_mixture_meV_per_atom": 34}, "notes_on_the_results": {"notes": ["With a gap as narrow as this crystal's, r²SCAN+rVV10 can put the wrong valley lowest, as it does in Ge.", "Through its 4 As and 2 N, Sr shares faces with 4 Sr and 4 Ca, edges with 4 Sr, and corners with 14 Sr (Sr–N/As–Sr 118 to 180°) and 8 Ca. Through its 4 As and 2 N, Ca shares faces with 8 Sr, edges with 4 Ca, and corners with 16 Sr and 6 Ca (Ca–N/As–Ca 180°).", "No moments survive from a start with parallel spins.", "The band gap is direct, at Γ.", "At its size, the gap in r²SCAN+rVV10 is typically 20 to 40% too narrow, by our tests, and can be under half the real one."], "on_the_method": {"known_error": "On compounds with a large volume per atom in our tests, it missed measured formation enthalpies by 0.06 eV per atom and volumes by 1.7% on average. Its competing phases and elements may have used any of our builds. Put on one zero, their energies agreed within 0.13 meV per atom in nine of ten, but about one magnetic run in fifty ended in another state."}}, "run_times": {"relaxation_and_ground_state": ["The learned potential PET-MAD, first guess at the structure, which DFT may not use (5 atoms): 19 s on 4 vCPUs (AMD EPYC).", "r²SCAN+rVV10 single point, 2 runs (5 atoms): 8 s (5×5×5 k-mesh, spin-polarised) and 8 s (320 k-points) on 4 vCPUs (AMD EPYC).", "r²SCAN+rVV10 relaxation (5 atoms, 150 k-points, 5 steps): 15 s on 4 vCPUs (AMD EPYC).", "r²SCAN+rVV10 single point with band energies, 2 runs (5 atoms, 180 k-points): 7 s (bands at 3 k-points) and 11 s (bands at 113 k-points) on 4 vCPUs (AMD EPYC).", "Together these used 4.5 vCPU-minutes."]}}